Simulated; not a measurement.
{"step": "Si3H8* → SiH3SiH2SiH2* + H*", "face": "C49-TiSi₂(021)", "about": "Part of a network of reactions for the thermal atomic layer deposition of TiSi2 on itself. The slab was cut from the crystal at rev-vdW-DF2's lattice (a = 3.537, b = 13.585, c = 3.572 Å), and is 8.6 Å thick, with its lowest 56% of atoms held and Si outermost. In rev-vdW-DF2 it had the lowest surface energy, by only 0.1%, of 34 endings of 9 low-index faces that aren't polar, each in its smallest cell, at chemical potentials midway between those of the film's equilibria with its two neighbouring solids. In rev-vdW-DF2's tests of this slab with Cl, CO and an adatom, a finer k-mesh than the energies' moved an energy of adsorption by up to 0.010 eV (0.7%), a wider cell (where the site was the same) by 0.01 eV (0.8%), and more held layers by 0.04 eV (3.3%), where the percentages are of those energies' mean size. By rev-vdW-DF2's static energies this ending would take up more Si even at the film's Si-poor limit, so a lone fragment here binds to a face that would probably be partly covered. The solid TiSi2 of a cycle's reactions is the usual form, against which this one's static energy is -0.015 eV an atom in rev-vdW-DF2. The film is taken to be this form of the crystal, though it may grow in another, or be amorphous.", "method": "Plane-wave PAW DFT in our DFT code. rev-vdW-DF2 made the structures and vibrations, from starts that learned potentials proposed, and r²SCAN+rVV10, optB88-vdW and RPBE are single points on those structures. optB88-vdW is close kin to rev-vdW-DF2, so their agreement shows little, and RPBE has no dispersion, so it binds large fragments too weakly. A star marks what is adsorbed. Each fragment is alone in its cell on a clean face, where a film that grows is crowded and rough. Energies are electronic, with no zero-point energy unless they say so. The slab is Ti30Si60, with its lowest 50 atoms held, in a cell of 1.36 nm² by 27.5 Å, with a dipole correction. Its k-mesh is 2×2 shifted for structures and 3×3 for energies, which are extrapolated from a Gaussian smearing of 0.2 eV. Each energy had a search for lower electronic states. rev-vdW-DF2's also tested for a magnet, and the other methods have spin only where it found one. Wavenumbers are with the slab held still, so by the reduced mass the stretch of a bond to one of its atoms is too low, by up to about half where that atom is much the lighter. Reactants and products are each at their lowest found, and apart, from runs that aren't among those timed here. For a metal complex that any cycle doses, a whole silane, H2, O2, O3 and N2O, that is only among the forms in which it lands from the gas. Free molecules and solids were relaxed in rev-vdW-DF2 too, in cells and meshes of their own, and each method has one cutoff for them and the slab. Atoms count as bonded within 1.22 times the sum of their covalent radii plus 0.1 Å, and hollows of different stacking aren't told apart.", "search": "The learned potential PET-MAD began 18 scans and 40 guesses with the bonds half made, and refined the lowest, which it also tried at 24 other places. Another learned potential climbed from 32 copies of the lowest tops. DFT tried 4 of the lowest paths, and a lower one may exist. Moves between sites and conformers are taken to be faster than the step. One calculator jumped between all these structures, which is the likely cause of any warning on its trajectory's energy.", "known_errors": ["Against 15 barriers of small molecules on Ru, Rh, Ir and NiAl, derived from measurements (three are those of functionals that match molecular beams, one of them RPBE), the mean absolute error was 0.41 eV (46% of the mean size) in rev-vdW-DF2, 0.50 (55%) in r²SCAN+rVV10, 0.35 (39%) in optB88-vdW and 0.16 (18%) in RPBE. On average rev-vdW-DF2 put the 7 from the gas 0.56 eV (77%) too low, the 5 splittings on the surface 0.29 eV (31%) too low and the 3 recombinations 0.28 eV (22%) too high. In rev-vdW-DF2, 29 differences between them of over 0.2 eV (0.87 on average) were 58% off, and 86% had the right sign. So rev-vdW-DF2 missed our pass mark (0.2 eV and 25%, with differences under 50% off and 85% right in sign). RPBE met it. Trends between faces are barely tested. No measured case had a halogen, a precursor or a large ligand, or was on Mo or a silicide.", "A random 162 steps were searched again on PET-MAD alone, about three times as hard and from another seed. In rev-vdW-DF2 its top was over 0.1 eV lower (about 14% of a typical barrier) in 24, and that much higher in 11. Only 10 of the lower ones were converged saddles that lead to the products, and those were at most 0.5 eV lower.", "As a test of the program alone, VASP made r²SCAN+rVV10 single points on the same structures for 1099 steps of smaller fragments without spin. Its barriers differed from our DFT code's by a mean 0.004 eV (0.6% of their mean size), and by at most 0.03."], "outcome": "The top is a saddle that was converged on DFT's forces, with a negative curvature along its mode. DFT relaxations from its two sides gave the structures before and after it. Those could stop at 0.05 eV/Å, so either may be a shelf and no true minimum.", "top_above_the_reactants_eV": {"rev-vdW-DF2": 0.21, "r²SCAN+rVV10": 0.24, "optB88-vdW": 0.22, "RPBE": 0.22, "range": "0.03 eV, 13% of their mean size (0.03 eV without RPBE)"}, "top_above_the_free_molecule_eV": {"rev-vdW-DF2": -0.81, "r²SCAN+rVV10": -0.86, "optB88-vdW": -0.6, "RPBE": 0.49, "range": "1.35 eV, 196% of their mean size (0.26 eV without RPBE)", "signs": "differ, but only by RPBE's"}, "rates": {"about": "By transition-state theory, at kT/h over the highest in free energy of the top and the two sides, with no tunnelling, diffusion or count of equivalent paths. Where two fragments meet, a constant is per site, and is to be multiplied by both coverages. The adsorbate's atoms vibrate harmonically on a rigid slab, with imaginary modes and those under 50 cm⁻¹ raised to that, which understates the entropy of what is loosely bound.", "°C": [200, 300, 400], "forward": {"rev-vdW-DF2_zero_point_change_to_the_top_eV": -0.08, "rev-vdW-DF2_prefactor_over_the_top_at_300_°C_per_s": "7.3e+12", "log10_rate_constant_per_s": {"rev-vdW-DF2": [11.5, 11.8, 12.0], "r²SCAN+rVV10": [11.1, 11.5, 11.7], "optB88-vdW": [11.3, 11.6, 11.8], "RPBE": [11.3, 11.6, 11.9], "range": [0.4, 0.3, 0.3], "range_without_RPBE": [0.4, 0.3, 0.3]}}, "backward": {"rev-vdW-DF2_zero_point_change_to_the_top_eV": -0.1, "rev-vdW-DF2_prefactor_over_the_top_at_300_°C_per_s": "1.7e+13", "log10_rate_constant_per_s": {"rev-vdW-DF2": [4.0, 5.7, 6.9], "r²SCAN+rVV10": [2.8, 4.7, 6.0], "optB88-vdW": [2.9, 4.8, 6.1], "RPBE": [4.2, 5.8, 7.0], "range": [1.4, 1.1, 1.0], "range_without_RPBE": [1.2, 1.0, 0.9]}}, "from_the_gas": {"about": "Of an ideal gas that is trapped at every collision, and then either leaves or takes this step, on 15 sites a nm².", "collisions_per_site_and_s_at_10_Pa": [8400.0, 7600.0, 7000.0], "log10_chance_per_collision": {"rev-vdW-DF2": [0.0, 0.0, 0.0], "r²SCAN+rVV10": [0.0, 0.0, 0.0], "optB88-vdW": [0.0, -0.1, -0.4], "RPBE": [-10.0, -9.1, -8.5], "range": [10.0, 9.1, 8.5], "range_without_RPBE": [0.0, 0.1, 0.4]}}}, "in_rev-vdW-DF2": {"apart": {"Si3H8*": "Si to 1 Si and 1 Ti (×2); H to 1 Ti; H to 1 Si and 1 Ti", "H*": "H to 1 Si", "SiH3SiH2SiH2*": "Si to 1 Si and 1 Ti; H to 1 Ti (×2); Si to 1 Ti"}, "along_the_path": {"before": {"eV_against_the_top_on_the_structures_mesh": -0.2, "parting_Si1–H3_Å": 1.59, "bonded": "Si to 1 Si and 1 Ti (×2); H to 1 Ti; H to 1 Si and 1 Ti"}, "top": {"eV_against_the_top_on_the_structures_mesh": 0.0, "parting_Si1–H3_Å": 2.09, "bonded": "Si to 1 Si and 1 Ti (×2); H to 1 Si and 1 Ti (×2)"}, "after": {"eV_against_the_top_on_the_structures_mesh": -0.09, "parting_Si1–H3_Å": 2.6, "bonded": "Si to 1 Si and 1 Ti (×2); H to 1 Si and 2 Ti; H to 1 Si and 1 Ti"}}, "at_the_top": {"bonds_to_the_slab_Å": {"Si1–Si(s)": [2.39], "Si1–Ti(s)": [2.61], "H3–Si(s)": [1.7], "H3–Ti(s)": [1.94], "Si5–Si(s)": [2.43], "Si5–Ti(s)": [2.69], "H6–Si(s)": [1.84], "H6–Ti(s)": [1.9]}, "own_bonds_Å": {"Si1–H2": 1.5, "Si1–H4": 1.5, "Si1–Si5": 2.9, "Si5–H6": 1.75, "Si5–H7": 1.51, "Si5–Si8": 2.36, "Si8–H9": 1.5, "Si8–H10": 1.5, "Si8–H11": 1.49}, "bader_charge_e": -0.92, "bader_charges_e": {"Si1": 1.21, "Si5": 0.73, "Si8": 2.01}, "work_function_eV": {"clean": 4.95, "with_it": 4.68}, "d_band_centre_of_the_bonded_atoms_when_clean_eV": 1.01, "largest_move_of_a_slab_atom_Å": 0.24, "wavenumbers_cm-1": "325i 58 76 100 120 162 171 194 248 292 404 417 446 472 488 545 569 588 685 813 833 885 895 909 980 1143 1196 2033 2103 2124 2127 2140 2159", "structure_Å": "Si1 0.00 0.00 1.36; H2 -1.07 0.57 2.25; H3 -0.04 1.89 0.46; H4 1.00 -0.69 2.24; Si5 -0.75 -2.80 1.37; H6 -0.72 -4.38 0.62; H7 0.50 -3.11 2.16; Si8 -2.47 -2.57 2.98; H9 -1.81 -2.00 4.19; H10 -3.07 -3.89 3.34; H11 -3.54 -1.64 2.52; Ti(s) 0.65 0.84 -1.02; Si(s) -1.10 -1.18 -0.40; Si(s) 0.59 3.40 0.03; Ti(s) -0.89 -3.72 -1.15; Si(s) -0.67 -6.12 0.03"}}, "notes": ["In RPBE the reactant lies above the free molecule at this structure, so that method's rates here mean little."], "run_times": ["a search for a fragment's poses with the learned potential PET-MAD (101 atoms): 1,217 s on 16 vCPUs (Intel Xeon).", "a search for a step's saddles with the learned potential PET-MAD (101 atoms): 940 s on 16 vCPUs (AMD EPYC).", "rev-vdW-DF2 search for a saddle and its ends in our DFT code, with the learned potential PET-MAD choosing the steps, 2 runs (101 atoms): 525 to 671 s each on 16 vCPUs (AMD EPYC, Intel Xeon).", "rev-vdW-DF2 relaxation of a slab in our DFT code (90 atoms): 52 s on 16 vCPUs (Intel Xeon).", "rev-vdW-DF2 single point on a slab in our DFT code, with a search for lower electronic states, 3 runs (90 to 101 atoms): 22 to 462 s each on 16 vCPUs (AMD EPYC, Intel Xeon).", "r²SCAN+rVV10 single point on a slab in our DFT code, with a search for lower electronic states, 2 runs (90 to 101 atoms): 124 to 289 s each on 16 vCPUs (AMD EPYC, Intel Xeon).", "optB88-vdW single point on a slab in our DFT code, with a search for lower electronic states, 2 runs (90 to 101 atoms): 68 s each on 16 vCPUs (Intel Xeon).", "RPBE single point on a slab in our DFT code, with a search for lower electronic states, 2 runs (90 to 101 atoms): 38 to 50 s each on 16 vCPUs (AMD EPYC).", "searches for saddles and their ends with a learned potential, and not DFT (101 atoms): 24 s on one shared H100.", "rev-vdW-DF2 force constants of an adsorbate by finite differences in our DFT code, 2 runs (101 atoms): 1,003 to 1,006 s each on 16 vCPUs (Intel Xeon)."]}